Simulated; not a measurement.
{"formula": "Na2BiCrSe4", "space_group": "P2/m", "property": "magnetic ground state among collinear orders", "method": {"name": "r²SCAN", "program": "dft", "known_error": "On insulators without a U in our tests, it told rightly whether a magnet has a net moment or is an antiferromagnet in 124 of 135, missed measured ordered moments by 0.4 μB on average, and gave an order to 9 of 22 that really have none. Its competing phases and elements may have used any of our builds. Put on one zero, their energies agreed within 0.13 meV per atom in nine of ten, but about one magnetic run in fifty ended in another state."}, "notes": ["The moments are spins alone, and a site's is that within a sphere whose radius is about 0.4 of its atom's shortest bond.", "A label such as Se1 counts that element's sites, in the structure's order.", "The values with spin–orbit coupling rest on a further run, with no atom moved and the spins started along c. All the others leave it out."], "caution": "Some of these results are doubtful; see the notes after them.", "structure": {"cell": {"a": 6.977, "b": 3.979, "c": 7.299, "beta": 108.29}, "sites": [["Na", "1a", 0, 0, 0], ["Na", "1e", 0.5, 0.5, 0], ["Bi", "1f", 0, 0.5, 0.5], ["Cr", "1g", 0.5, 0, 0.5], ["Se", "2m", 0.2742, 0, 0.7277], ["Se", "2n", 0.2913, 0.5, 0.2904]], "relaxed_in": "r²SCAN", "starting_structure": "a calculated one from the Alexandria database"}, "values": {"magnetic_order": "antiferromagnetic", "kind_of_order_is_decided_in_this_method": false, "net_moment_μB_per_formula_unit": 0.0, "site_moments_μB": {"Cr": [3.03, -3.03], "Se1": [0.03, -0.03], "Se2": [0.08, -0.08]}, "with_spin_orbit": {"sizes_of_spin_moments_μB": {"Cr": 3.03}}, "without_it_on_the_same_k_points": {"sizes_of_spin_moments_μB": {"Cr": 3.03}}, "list_of_orders": [{"order": "the ground state's order (spins opposed in none of the Cr–Cr pairs at 3.98 Å, all at 6.98 Å and all at 7.30 Å)", "energy_meV_per_magnetic_atom": -0.6}, {"order": "spins opposed in none of the Cr–Cr pairs at 3.98 Å, none at 6.98 Å and all at 7.30 Å", "energy_meV_per_magnetic_atom": -0.6}, {"order": "spins opposed in none of the Cr–Cr pairs at 3.98 Å, half at 6.98 Å and half at 7.30 Å", "energy_meV_per_magnetic_atom": -0.4}, {"order": "spins opposed in none of the Cr–Cr pairs at 3.98 Å, none at 6.98 Å and half at 7.30 Å", "energy_meV_per_magnetic_atom": -0.3}, {"order": "parallel spins", "energy_meV_per_magnetic_atom": 0}, {"order": "spins opposed in all of the Cr–Cr pairs at 3.98 Å, none at 6.98 Å and none at 7.30 Å", "energy_meV_per_magnetic_atom": 24}]}, "ground_state": {"method": "r²SCAN", "program": "dft", "energy_above_hull_meV_per_atom": 64}, "notes_on_the_results": {"notes": ["By their coarse meshes of k-points, the list's energies can be several meV off.", "The magnetic order is undecided, since the lowest states are too close to rank with confidence. One of them has a net moment of 3.0 μB per formula unit, and the values are for another. Spins are parallel out to 3.98 Å, and opposed in all of the Cr–Cr pairs at 6.98 Å and in all at 7.30 Å. The spins form alternating (1 0 −1) layers, 5.8 Å apart.", "This is the lowest state found from 12 collinear starts. The list's distances and energies, per Cr, are from rougher runs with fewer k-points, on the structure relaxed from parallel spins. With the full k-points, and relaxed only where that promised a gain, this state lies 0.6 meV per Cr below parallel spins. Relaxing this order promised next to no gain, so its structure is the one to which the parallel start relaxed. The gap depends on the order: in r²SCAN and on the same k-points, another state, with a net moment of 3.0 μB per formula unit, has a gap that is 0.32 eV narrower. In the rougher runs, an opposed order at −0.6 meV per Cr has a gap in r²SCAN that is 0.38 eV wider than parallel spins'. The list leaves out further states, from −0.1 up.", "Without a U, the gap in r²SCAN of a compound with moments on an open d shell can be several times too narrow."]}}